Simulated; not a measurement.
{"formula": "IrAgZn6", "space_group": "Pmm2", "property": "relaxed structure and formation energy", "method": {"name": "r²SCAN", "program": "dft", "known_error": "On alloys and other crystals with few anions or none in our tests, it missed measured formation enthalpies by 0.05 eV per atom and volumes by 1.5% on average. Its competing phases and elements may have used any of our builds. Put on one zero, their energies agreed within 0.13 meV per atom in nine of ten, but about one magnetic run in fifty ended in another state."}, "notes": ["A learned potential took the relaxation's first steps, and DFT finished it. No distortion of lower symmetry was looked for, except any that an order of spins or orbitals brings, so the crystal may be unstable against one.", "The values with spin–orbit coupling rest on a further run, with no atom moved. All the others leave it out.", "The hull is built from a list of measured and predicted phases of these elements, in the same method. Most of those were relaxed by a learned potential and then loosely by DFT, which in a few left the potential's cell as it was.", "In our tests the cohesive energies of 22 transition metals missed by 0.4 eV per atom on average, and a compound carries its elements' errors in proportion.", "The states at the Fermi level are averaged over about 0.1 eV.", "A label such as Zn1 counts that element's sites, in the structure's order.", "The formation energy is relative to fcc Ir, fcc Ag and hcp Zn.", "Our list of phases has no other structure of this formula, so none was compared."], "values": {"formation_energy_eV_per_atom": -0.141, "energy_above_hull_meV_per_atom": 49, "cohesive_energy_eV_per_atom": 2.49, "band_gap_eV": 0.0, "states_at_fermi_level_per_eV_per_atom": 0.28, "unenhanced_sommerfeld_coefficient_mJ_per_K2_per_mol_of_atoms": 0.66, "density_g_per_cm3": 10.15, "volume_Å3_per_atom": 14.16, "magnetic_order": "none", "formation_energy_with_spin_orbit_eV_per_atom": -0.136, "band_gap_with_spin_orbit_eV": 0.0, "states_at_fermi_level_with_spin_orbit_per_eV_per_atom": 0.28, "dimensions_of_bonding": 3, "is_polar": true, "nearest_neighbours_Å": {"Zn–Zn": 2.54, "Ir–Zn": 2.63, "Ag–Zn": 2.69}, "neighbours": {"Ir": "12 Zn at 2.63 to 2.76 Å [anticuboctahedron]", "Ag": "12 Zn at 2.69 to 2.79 Å [anticuboctahedron]", "Zn1": "2 Ir at 2.69 Å, 8 Zn (4 at 2.70, 2 at 2.78 and 2 at 2.84 Å) and 2 Ag at 2.70 Å [anticuboctahedron]", "Zn2": "2 Ir at 2.63 Å, 8 Zn (2 at 2.68, 4 at 2.70 and 2 at 2.85 Å) and 2 Ag at 2.69 Å [anticuboctahedron]", "Zn3": "8 Zn at 2.54 to 2.84 Å, 2 Ir at 2.72 and 2.76 Å and 2 Ag at 2.73 Å [anticuboctahedron]", "Zn4": "8 Zn at 2.64 to 2.85 Å, 2 Ir at 2.68 Å and 2 Ag at 2.78 and 2.79 Å [anticuboctahedron]"}, "shortest_distances_of_other_pairs_Å": {"Ir–Ag": 3.8}, "lowest_mixture_of_other_formulas": [{"formula": "Ir2Zn11", "space_group": "I-43m", "share_of_atoms": 0.812, "formation_energy_eV_per_atom": -0.225, "structure_is_from": "the Materials Project"}, {"formula": "Ag2Zn", "space_group": "P-62m", "share_of_atoms": 0.188, "formation_energy_eV_per_atom": -0.038, "structure_is_from": "Alexandria"}], "energy_above_that_mixture_meV_per_atom": 49}, "structure": {"cell": {"a": 4.342, "b": 5.371, "c": 4.857}, "sites": [["Ir", "1a", 0, 0, 0], ["Ag", "1d", 0.5, 0.5, 0.3271], ["Zn", "1b", 0, 0.5, -0.0027], ["Zn", "1c", 0.5, 0, 0.3046], ["Zn", "2g", 0, 0.2367, 0.5042], ["Zn", "2h", 0.5, 0.2462, 0.8251]], "relaxed_in": "r²SCAN", "before_relaxation": {"source": "a calculated one from the Open Quantum Materials Database", "space_group": "Pmm2", "cell": {"a": 4.372, "b": 5.407, "c": 4.887}, "sites": [["Ir", "1a", 0, 0, 0], ["Ag", "1d", 0.5, 0.5, 0.3285], ["Zn", "1b", 0, 0.5, 0.0028], ["Zn", "1c", 0.5, 0, 0.3079], ["Zn", "2g", 0, 0.2369, 0.506], ["Zn", "2h", 0.5, 0.2459, 0.827]]}}, "notes_on_the_results": {"notes": ["No lower state came from starting with parallel or opposed spins."]}, "run_times": {"relaxation_and_ground_state": ["The learned potential PET-MAD, first guess at the structure, which DFT may not use (8 atoms): 15 s on 4 vCPUs (AMD EPYC).", "r²SCAN single point, 10 runs (8 atoms): from 11 s (350 k-points, light settings) to 28 s (784 k-points) on 4 vCPUs (AMD EPYC), summing to 2.6 min.", "r²SCAN single point, 4 runs (16 atoms, spin-polarised, light settings): from 12 s (150 k-points) to 19 s (160 k-points) on 16 vCPUs (AMD EPYC), summing to 62 s.", "r²SCAN relaxation, 2 runs (8 atoms): 12 s (336 k-points, 5 steps) and 15 s (784 k-points, 4 steps) on 16 vCPUs (AMD EPYC).", "r²SCAN single point with band energies (8 atoms, 420 k-points, bands at 320 k-points): 13 s on 16 vCPUs (AMD EPYC).", "r²SCAN single point with density of states (8 atoms, 216 k-points, 1,728-point k-mesh for the density of states): 13 s on 16 vCPUs (AMD EPYC).", "r²SCAN+SOC single point with density of states (8 atoms, 216 k-points, 1,728-point k-mesh for the density of states): 36 s on 16 vCPUs (AMD EPYC).", "Together these used 52 vCPU-minutes."]}}